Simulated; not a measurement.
{"material": "amorphous Ge₃₈Sb₂₇Se₃₅", "family": "selector and phase-change alloys", "design": {"base": "Ge", "second": "Sb", "second_percent": 27, "third": "Se", "third_percent": 35, "fourth": null, "fourth_percent": 0}, "nominal_atomic_percent": {"Ge": 38.0, "Sb": 27.0, "Se": 35.0}, "method": "One cell of this glass, which learned potentials quenched from the melt and DFT then relaxed. One cell's values scatter about the glass's. The melts were cooled under a load, which was chosen to bring six trial glasses near their measured densities. So fast a quench leaves more disorder than a real glass has, and the composition may really crystallise or unmix. VASP then calculated the cells in r²SCAN+rVV10 at one k-point, without spin. A cell counts as relaxed if no force is over 0.15 eV/Å. A learned potential proposes how the ions follow a strain or a field, and directions in which it slides are pinned. That can leave one cell's modulus a fifth too high. The moduli are Voigt's averages, an upper bound. Neighbours are counted within 0.4 Å of the sum of their covalent radii but not across four-membered rings, and their means are over the atoms. The mean bond length averages each kind of bond's median. The formation energy is from the elements' crystals and molecules, whose runs had their own cutoff and k-meshes, with no correction. The electrons' responses are plain r²SCAN's. The spectrum is of independent electrons on a finer mesh, with the empty bands raised by HSE06's shift. Tauc's line is fitted where α is 100,000 to 400,000 per cm. The index is at 1550 nm, from that spectrum alone. The index leaves out the defects' absorption, below the Tauc gap or under 0.25 eV in r²SCAN. A nearly gapless cell's index can be a fifth from the others'.", "check_against_measurements": {"summary": "Against measurements on chalcogenide films and glasses, this method's mean error, and its root-mean-square error in a change, were: density 3% low and 4% (32 cases, and 1 with no value); Young's modulus 14% low and 20% (32 cases); index 7% high and 11% (18 cases); dielectric constant κ 4% high and 24% (8 cases, and 2 with no value); Tauc gap 22% low and 29% (27 cases). Over amorphous materials of all sorts, they were 1% high and 2% for 50 bond lengths, and 1% high and 13% for 53 coordination numbers. Between like materials the Tauc gap did no better than predicting no change. There were too few cases to judge dielectric constant κ. No formation energy or thermal conductivity was compared.", "properties": {"density": {"bar": "met", "least_change_taken_as_resolved": "10%"}, "Young's modulus": {"bar": "missed, with an error in a change of 20%, against a bar of 13% and 44% for predicting no change", "least_change_taken_as_resolved": "22%"}, "refractive index": {"bar": "missed, with an error in a change of 11%, against a bar of 3.5% and 22% for predicting no change", "least_change_taken_as_resolved": "13%"}, "mean bond length": {"bar": "missed, with an error in a change of 2.7% among films, against a bar of 2% and 22% for predicting no change", "least_change_taken_as_resolved": "4%"}, "mean coordination number": {"bar": "missed, with an error in a change of 13% (15% among films), against a bar of 10% and 69% for predicting no change", "least_change_taken_as_resolved": "17%"}}, "failed": {"Tauc gap, between like materials": "an error in a change of 29%, against a bar of 9% and 24% for predicting no change"}}, "atoms_in_the_cell": {"Ge": 37, "Sb": 26, "Se": 34}, "density_g_per_cm3": 5.135, "youngs_modulus_gpa": 30.361, "mean_coordination": 3.072, "mean_bond_length_angstrom": 2.582, "formation_energy_ev_per_atom": -0.03, "bulk_modulus_gpa": 21.008, "shear_modulus_gpa": 12.056, "failures": [], "structure_from_the_learned_potential": {"cubic_cell_side_angstrom": 13.968, "positions_angstrom": {"Ge": [[3.684, 1.273, 10.234], [8.396, 11.725, 12.563], [0.505, 1.267, 8.519], [0.756, 6.77, 2.626], [10.707, 8.104, 8.752], [13.048, 7.353, 5.691], [5.547, 2.748, 11.052], [8.23, 10.846, 0.815], [7.593, 6.709, 9.215], [2.785, 9.36, 1.386], [9.66, 3.695, 3.22], [7.539, 11.427, 4.129], [3.849, 4.899, 0.044], [12.861, 3.779, 1.301], [1.721, 11.815, 8.756], [12.81, 7.082, 13.864], [9.394, 1.013, 10.934], [10.042, 13.698, 2.468], [11.874, 10.183, 11.899], [12.799, 1.737, 4.879], [2.471, 1.94, 2.571], [5.457, 4.506, 6.993], [5.572, 6.909, 10.682], [10.648, 0.342, 4.778], [6.595, 9.08, 1.078], [4.644, 9.94, 13.809], [1.521, 1.565, 0.212], [7.776, 12.82, 2.13], [7.212, 6.954, 4.13], [1.993, 2.411, 11.76], [7.334, 1.156, 0.995], [4.294, 4.817, 10.351], [7.889, 6.935, 0.522], [0.175, 10.294, 12.737], [10.775, 12.211, 12.627], [1.916, 13.103, 0.248], [7.116, 3.349, 12.977]], "Sb": [[5.785, 2.412, 3.467], [3.057, 12.551, 6.61], [8.489, 8.357, 7.247], [0.642, 9.37, 8.843], [11.645, 10.471, 9.315], [10.323, 3.443, 7.834], [9.863, 12.507, 6.648], [7.282, 0.13, 12.319], [2.456, 8.337, 5.445], [0.166, 9.699, 1.332], [9.724, 6.747, 10.799], [4.77, 9.406, 11.171], [11.367, 4.411, 10.365], [5.432, 11.067, 7.292], [3.709, 12.619, 10.829], [7.51, 10.303, 10.491], [5.93, 9.318, 3.662], [3.039, 1.433, 7.583], [10.61, 9.97, 1.745], [0.884, 12.179, 2.544], [6.282, 12.69, 9.496], [11.888, 12.471, 1.064], [9.358, 6.153, 5.55], [4.517, 12.627, 13.693], [7.037, 13.11, 6.072], [1.494, 8.417, 11.434]], "Se": [[3.178, 10.911, 3.211], [9.776, 10.682, 4.698], [3.695, 3.928, 3.09], [11.244, 5.176, 0.339], [4.253, 0.344, 3.069], [9.743, 3.133, 11.929], [11.439, 13.811, 11.064], [13.623, 13.007, 8.433], [0.654, 12.575, 12.254], [6.236, 5.876, 12.833], [3.033, 8.391, 7.93], [9.103, 2.11, 5.038], [6.852, 5.507, 2.249], [12.231, 3.794, 3.701], [3.193, 7.182, 2.227], [9.762, 1.871, 1.347], [12.399, 6.589, 7.83], [0.996, 5.96, 5.179], [7.287, 4.412, 8.557], [12.96, 2.728, 7.144], [5.367, 6.456, 5.676], [3.359, 4.671, 8.162], [1.142, 1.228, 4.553], [1.054, 4.703, 1.276], [4.622, 2.542, 13.438], [10.755, 8.613, 13.36], [11.23, 7.346, 4.161], [13.851, 2.236, 10.62], [5.767, 2.334, 6.146], [9.098, 1.268, 8.559], [2.341, 4.884, 11.77], [0.057, 9.513, 5.516], [13.358, 6.85, 11.48], [13.082, 1.601, 0.417]]}}, "structure_relaxed_by_dft": {"cubic_cell_side_angstrom": 14.029, "positions_angstrom": {"Ge": [[3.652, 1.276, 10.164], [8.52, 11.806, 12.587], [0.585, 1.354, 8.406], [0.733, 6.811, 2.666], [10.738, 8.154, 8.748], [13.024, 7.433, 5.714], [5.678, 2.584, 10.908], [8.289, 10.879, 0.773], [7.588, 6.804, 9.288], [2.805, 9.271, 1.35], [9.705, 3.661, 2.99], [7.706, 11.455, 4.136], [3.85, 4.809, 13.953], [12.984, 3.79, 1.309], [1.826, 11.901, 8.865], [12.959, 7.116, 13.821], [9.42, 1.142, 11.093], [10.089, 13.675, 2.456], [12.027, 10.28, 11.862], [12.7, 1.672, 4.87], [2.331, 1.786, 2.941], [5.558, 4.517, 7.048], [5.511, 6.873, 10.7], [10.574, 0.382, 4.751], [6.651, 9.088, 1.085], [4.664, 9.885, 13.863], [1.699, 1.751, 0.334], [7.802, 12.845, 2.104], [7.25, 6.939, 4.161], [1.869, 2.306, 11.722], [7.396, 1.231, 1.001], [4.337, 4.691, 10.325], [7.863, 6.885, 0.545], [0.282, 10.36, 12.705], [10.923, 12.324, 12.644], [1.926, 13.268, 0.318], [6.957, 3.264, 13.119]], "Sb": [[5.621, 2.421, 3.701], [3.072, 12.607, 6.644], [8.487, 8.419, 7.272], [0.646, 9.487, 8.818], [11.767, 10.499, 9.27], [10.311, 3.441, 7.9], [9.933, 12.646, 6.73], [7.311, 0.119, 12.396], [2.361, 8.539, 5.352], [0.147, 9.7, 1.243], [9.758, 6.832, 10.833], [4.833, 9.436, 11.189], [11.318, 4.463, 10.444], [5.429, 11.068, 7.31], [3.72, 12.686, 10.912], [7.573, 10.383, 10.52], [6.079, 9.344, 3.685], [3.184, 1.44, 7.492], [10.703, 9.958, 1.669], [0.921, 12.143, 2.539], [6.241, 12.745, 9.49], [11.989, 12.488, 1.084], [9.381, 6.194, 5.631], [4.477, 12.587, 13.855], [7.113, 13.121, 6.088], [1.549, 8.45, 11.363]], "Se": [[3.333, 11.008, 2.998], [9.914, 10.707, 4.842], [3.45, 3.806, 3.751], [11.386, 5.221, 0.327], [4.261, 0.241, 3.369], [9.527, 3.355, 11.954], [11.55, 0.147, 11.327], [13.818, 13.166, 8.835], [0.678, 12.713, 12.386], [6.178, 5.83, 12.899], [3.16, 8.635, 7.756], [9.083, 2.219, 4.897], [6.792, 5.488, 2.312], [12.26, 3.768, 3.681], [3.19, 7.149, 2.35], [9.884, 1.746, 1.241], [12.4, 6.596, 7.838], [0.969, 6.104, 5.229], [7.352, 4.483, 8.663], [12.849, 2.662, 7.114], [5.477, 6.531, 5.805], [3.384, 4.726, 8.107], [0.816, 0.792, 4.773], [1.098, 4.736, 1.382], [4.569, 2.443, 13.357], [10.843, 8.678, 13.31], [11.219, 7.341, 4.172], [14.004, 2.753, 10.251], [6.035, 2.288, 6.355], [9.127, 1.269, 8.679], [2.419, 4.838, 11.802], [13.909, 9.636, 5.527], [13.448, 6.869, 11.409], [13.25, 1.621, 0.46]]}}, "run_times": ["melt and quench on a learned NEP in LAMMPS, and an anneal on PET-MAD-S 1.6, 6 runs (97 to 103 atoms): 884 to 1,270 s each on 4 vCPUs (AMD EPYC).", "r²SCAN+rVV10 relaxation in VASP, 6 runs (97 to 103 atoms): 496 to 1,833 s each on 16 vCPUs (AMD EPYC, Intel Xeon).", "r²SCAN response to a field in VASP, with no result, 3 runs: 51 to 5,149 s each on 16 vCPUs (AMD EPYC, Intel Xeon).", "r²SCAN+rVV10 elastic constants in VASP, 6 runs (97 to 103 atoms): 599 to 1,371 s each on 16 vCPUs (AMD EPYC).", "HSE06 levels in VASP, 4 runs (97 to 103 atoms): 167 to 191 s each on 16 vCPUs (AMD EPYC, Intel Xeon).", "r²SCAN optical spectrum in VASP, 4 runs (97 to 103 atoms): 316 to 475 s each on 16 vCPUs (AMD EPYC, Intel Xeon).", "r²SCAN response to a field in VASP (103 atoms): 2,357 s on 16 vCPUs (AMD EPYC).", "r²SCAN+rVV10 force constants in VASP (103 atoms): 445 s on 16 vCPUs (AMD EPYC)."]}